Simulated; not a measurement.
{"material": "TiN(001) on B-ended AlB₂(10−14) (aluminium diboride structure)", "family": "metal films on ceramics with which they would react", "design": {"metal": "TiN(001)", "substrate": "AlB2(10-14):B"}, "interface": "TiN(001) on B-ended AlB₂(10−14) (aluminium diboride structure)", "metal_structure": "rock salt", "model": "A clean film on a clean face, at 0 K. It is strained to a common cell with at least six of its atoms to a layer, and never to a smaller one or a multiple of that, even where the two lattices match, so it usually meets the face at many different sites. The work of adhesion is the work to part them, or twice the metal's surface energy if that is less. The contact angle follows from it by the Young–Dupré equation.", "method": "r²SCAN+rVV10 with PAW at 450 eV, in the DFT code. The learned potential PET-MAD searched for the face's reconstruction and the film's placing, and DFT relaxed the lowest that it found, with the ceramic's lower half held and the film's outer layers rigid. There is no dipole correction. Each material's crystal and surface energy, and an insulator's band edges, were calculated once beforehand, and aren't among this design's timed runs.", "check_against_measurements": {"summary": "This method failed its check. On 45 pairs that would react, changes in the work of adhesion were 1.3 J/m² from those of liquid drops, mostly read at second hand, where 0.45 was allowed and predicting none gives 0.94. Under half of the large changes had the right sign. The drops' works were divided by 0.78, for temperature. A real drop lies on the products of its reaction, while this film lies on the unreacted crystal. The angle was not scored, and the height and any barrier are unchecked.", "properties": {}}, "warnings": ["This face's ending names its highest atoms, or an ionic crystal's highest cation, which needn't make up its whole outer plane.", "The film is perfectly ordered, and none of its elements is let gather at a face. Its contact angle is only formal."], "caution": "Some of these results are doubtful; see the notes after them.", "work_of_adhesion_J_per_m2": 1.69, "work_to_part_J_per_m2": 1.69, "work_to_part_before_sides_relax_J_per_m2": 2.77, "work_to_part_by_PET_MAD_J_per_m2": 1.13, "given_back_as_sides_relax_J_per_m2": {"film": 0.78, "ceramic": 0.3}, "contact_angle_degrees": 93, "metal_surface_energy_J_per_m2": 1.78, "ceramic_surface_energy_mean_of_both_faces_J_per_m2": 1.82, "first_layer_above_highest_ceramic_atom_angstrom": 1.51, "first_layer_to_nearest_ceramic_atom": {"N–B": {"least_angstrom": 1.52, "mean_angstrom": 3.03, "film_atoms": 11, "film_atoms_near_the_least": 1, "near_means_within_angstrom": 0.35}, "N–Al": {"least_angstrom": 2.85, "mean_angstrom": 3.58, "film_atoms": 11, "film_atoms_near_the_least": 3, "near_means_within_angstrom": 0.35}, "Ti–B": {"least_angstrom": 2.23, "mean_angstrom": 2.96, "film_atoms": 11, "film_atoms_near_the_least": 4, "near_means_within_angstrom": 0.35}, "Ti–Al": {"least_angstrom": 2.68, "mean_angstrom": 3.35, "film_atoms": 11, "film_atoms_near_the_least": 4, "near_means_within_angstrom": 0.35}}, "in_the_top_angstrom_of_a_cell_of_the_bare_face": "4 B and 2 Al", "area_angstrom2": 97.6, "film_principal_strains": [0.0482, -0.0515], "angle_as_laid_between_film_shortest_in_plane_bond_and_face_shortest_repeat_degrees": 29.2, "k_mesh": [3, 3, 1], "crystals": ["AlB₂ is indexed in P6/mmm, with a = 2.994 Å, c = 3.259 Å, as DFT relaxed it. It started from the Materials Project's entry mp-944, which PET-MAD relaxed first."], "structure_relaxed_by_PET_MAD": {"cell_angstrom": [[4.333, 7.866, 0.0], [-8.077, 7.866, 0.0], [0.0, 0.0, 27.559]], "elements": ["B", "B", "B", "B", "B", "B", "Al", "Al", "Al", "B", "B", "B", "B", "B", "B", "Al", "Al", "Al", "B", "B", "B", "B", "B", "B", "Al", "Al", "Al", "B", "B", "B", "B", "B", "B", "Al", "Al", "Al", "B", "B", "B", "B", "B", "B", "Al", "Al", "Al", "B", "B", "B", "B", "B", "B", "Al", "Al", "Al", "B", "B", "B", "B", "B", "B", "Al", "Al", "Al", "B", "B", "B", "B", "B", "B", "Al", "Al", "Al", "B", "B", "B", "B", "B", "B", "Al", "Al", "Al", "B", "B", "B", "B", "B", "B", "Al", "Al", "Al", "B", "B", "B", "B", "B", "B", "Al", "Al", "Al", "Ti", "Ti", "Ti", "Ti", "Ti", "Ti", "Ti", "Ti", "Ti", "Ti", "Ti", "N", "N", "N", "N", "N", "N", "N", "N", "N", "N", "N", "Ti", "Ti", "Ti", "Ti", "Ti", "Ti", "Ti", "Ti", "Ti", "Ti", "Ti", "N", "N", "N", "N", "N", "N", "N", "N", "N", "N", "N", "Ti", "Ti", "Ti", "Ti", "Ti", "Ti", "Ti", "Ti", "Ti", "Ti", "Ti", "N", "N", "N", "N", "N", "N", "N", "N", "N", "N", "N", "Ti", "Ti", "Ti", "Ti", "Ti", "Ti", "Ti", "Ti", "Ti", "Ti", "Ti", "N", "N", "N", "N", "N", "N", "N", "N", "N", "N", "N"], "positions_angstrom": [[1.061, 6.231, 13.558], [-0.295, 3.557, 14.172], [2.358, 8.856, 13.54], [0.974, 4.553, 13.384], [-0.484, 1.932, 13.465], [2.456, 7.16, 13.332], [-2.291, 8.09, 13.128], [-3.654, 5.413, 13.158], [-0.928, 10.708, 13.092], [-7.06, 9.001, 13.022], [-4.111, 14.215, 12.982], [-5.599, 11.61, 12.962], [-5.607, 9.901, 12.777], [-7.041, 7.272, 12.781], [-4.15, 12.511, 12.74], [-0.849, 5.614, 12.624], [-2.31, 2.866, 12.472], [0.56, 8.121, 12.496], [-4.147, 9.102, 12.281], [-5.573, 6.481, 12.279], [-2.712, 11.726, 12.192], [-4.145, 7.397, 11.951], [-1.271, 12.655, 11.914], [-2.723, 10.022, 11.896], [2.104, 5.648, 11.709], [0.616, 3.05, 11.772], [3.539, 8.309, 11.748], [-2.702, 6.613, 11.403], [0.187, 11.863, 11.413], [-1.26, 9.225, 11.39], [-1.259, 7.515, 11.121], [-2.7, 4.91, 11.14], [0.172, 10.159, 11.114], [-5.998, 8.428, 11.042], [-3.104, 13.672, 11.004], [-4.559, 11.034, 10.99], [0.184, 6.735, 10.619], [-1.237, 4.114, 10.72], [1.616, 9.367, 10.595], [0.183, 5.036, 10.392], [-1.269, 2.411, 10.39], [1.613, 7.665, 10.367], [-3.173, 8.568, 10.125], [-4.608, 5.954, 10.131], [-1.728, 11.199, 10.111], [1.619, 4.235, 9.896], [0.175, 1.61, 9.914], [3.067, 6.858, 9.914], [-6.457, 10.39, 9.66], [-7.895, 7.768, 9.656], [-5.009, 13.016, 9.634], [-1.712, 6.069, 9.365], [-3.156, 3.447, 9.365], [-0.267, 8.691, 9.365], [-5.028, 9.605, 9.106], [-6.472, 6.982, 9.106], [-3.584, 12.227, 9.106], [-5.03, 7.896, 8.849], [-2.141, 13.14, 8.849], [-3.585, 10.518, 8.849], [1.177, 6.187, 8.588], [-0.267, 3.565, 8.588], [2.621, 8.81, 8.588], [-3.581, 7.098, 8.339], [-0.692, 12.342, 8.339], [-2.137, 9.72, 8.339], [-2.162, 8.025, 8.02], [-3.607, 5.403, 8.02], [-0.718, 10.647, 8.02], [-6.932, 8.946, 7.814], [-4.043, 14.19, 7.814], [-5.487, 11.568, 7.814], [-0.69, 7.216, 7.564], [-2.135, 4.594, 7.564], [0.754, 9.838, 7.564], [-0.691, 5.507, 7.35], [-2.136, 2.885, 7.35], [0.753, 8.129, 7.35], [-3.943, 9.012, 6.724], [-5.388, 6.39, 6.724], [-2.499, 11.634, 6.724], [0.753, 4.712, 6.796], [-0.691, 2.09, 6.796], [2.198, 7.335, 6.796], [2.181, 5.635, 6.53], [0.737, 3.013, 6.53], [3.625, 8.257, 6.53], [-2.53, 6.521, 6.093], [-3.975, 3.899, 6.093], [-1.086, 9.143, 6.093], [-5.839, 10.054, 6.08], [-7.284, 7.432, 6.08], [-4.395, 12.676, 6.08], [-5.896, 8.376, 5.984], [-3.007, 13.62, 5.984], [-4.451, 10.998, 5.984], [0.362, 6.635, 5.5], [-1.082, 4.013, 5.5], [1.806, 9.257, 5.5], [-2.852, 17.388, 15.515], [-3.369, 14.582, 15.613], [-3.805, 11.748, 15.728], [0.077, 16.786, 15.79], [-5.593, 21.162, 15.608], [-5.91, 18.144, 15.344], [-6.367, 15.4, 15.511], [-2.417, 20.41, 15.613], [-0.433, 13.956, 15.778], [-8.892, 18.947, 15.773], [-5.023, 23.977, 15.698], [-1.636, 15.687, 15.7], [-2.108, 12.848, 15.686], [-2.571, 10.018, 15.691], [-6.783, 22.9, 15.7], [-4.217, 19.322, 15.682], [-4.562, 16.362, 15.817], [-5.058, 13.518, 15.778], [-1.194, 18.541, 15.749], [-7.195, 19.994, 15.738], [-7.64, 17.159, 15.76], [-3.806, 22.172, 15.756], [-1.232, 18.569, 17.828], [-1.677, 15.707, 17.845], [-2.105, 12.845, 17.842], [-2.54, 9.99, 17.839], [-3.758, 22.158, 17.81], [-4.214, 19.292, 17.774], [-4.645, 16.428, 17.819], [-5.096, 13.564, 17.839], [-6.732, 22.858, 17.84], [-7.167, 19.992, 17.83], [-7.609, 17.145, 17.824], [-2.933, 17.5, 17.768], [-3.373, 14.624, 17.773], [-3.823, 11.768, 17.782], [0.061, 16.78, 17.804], [-5.471, 21.076, 17.77], [-5.9, 18.211, 17.77], [-6.362, 15.352, 17.779], [-2.492, 20.361, 17.779], [-0.384, 13.922, 17.801], [-8.897, 18.925, 17.817], [-5.021, 23.941, 17.796], [-2.925, 17.496, 19.946], [-3.372, 14.636, 19.946], [-3.82, 11.775, 19.946], [0.066, 16.781, 19.946], [-5.468, 21.072, 19.946], [-5.916, 18.211, 19.946], [-6.363, 15.351, 19.946], [-2.478, 20.357, 19.946], [-0.382, 13.921, 19.946], [-8.906, 18.926, 19.946], [-5.021, 23.932, 19.946], [-1.654, 15.708, 19.946], [-2.101, 12.848, 19.946], [-2.548, 9.987, 19.946], [-6.74, 22.86, 19.946], [-4.197, 19.284, 19.946], [-4.644, 16.424, 19.946], [-5.091, 13.563, 19.946], [-1.206, 18.569, 19.946], [-7.187, 19.999, 19.946], [-7.635, 17.139, 19.946], [-3.749, 22.144, 19.946], [-1.206, 18.569, 22.059], [-1.654, 15.708, 22.059], [-2.101, 12.848, 22.059], [-2.548, 9.987, 22.059], [-3.749, 22.144, 22.059], [-4.197, 19.284, 22.059], [-4.644, 16.424, 22.059], [-5.091, 13.563, 22.059], [-6.74, 22.86, 22.059], [-7.187, 19.999, 22.059], [-7.635, 17.139, 22.059], [-2.925, 17.496, 22.059], [-3.372, 14.636, 22.059], [-3.82, 11.775, 22.059], [0.066, 16.781, 22.059], [-5.468, 21.072, 22.059], [-5.916, 18.211, 22.059], [-6.363, 15.351, 22.059], [-2.478, 20.357, 22.059], [-0.382, 13.921, 22.059], [-8.906, 18.926, 22.059], [-5.021, 23.932, 22.059]]}, "structure_relaxed_by_DFT": {"cell_angstrom": [[4.333, 7.866, 0.0], [-8.077, 7.866, 0.0], [0.0, 0.0, 27.559]], "elements": ["B", "B", "B", "B", "B", "B", "Al", "Al", "Al", "B", "B", "B", "B", "B", "B", "Al", "Al", "Al", "B", "B", "B", "B", "B", "B", "Al", "Al", "Al", "B", "B", "B", "B", "B", "B", "Al", "Al", "Al", "B", "B", "B", "B", "B", "B", "Al", "Al", "Al", "B", "B", "B", "B", "B", "B", "Al", "Al", "Al", "B", "B", "B", "B", "B", "B", "Al", "Al", "Al", "B", "B", "B", "B", "B", "B", "Al", "Al", "Al", "B", "B", "B", "B", "B", "B", "Al", "Al", "Al", "B", "B", "B", "B", "B", "B", "Al", "Al", "Al", "B", "B", "B", "B", "B", "B", "Al", "Al", "Al", "Ti", "Ti", "Ti", "Ti", "Ti", "Ti", "Ti", "Ti", "Ti", "Ti", "Ti", "N", "N", "N", "N", "N", "N", "N", "N", "N", "N", "N", "Ti", "Ti", "Ti", "Ti", "Ti", "Ti", "Ti", "Ti", "Ti", "Ti", "Ti", "N", "N", "N", "N", "N", "N", "N", "N", "N", "N", "N", "Ti", "Ti", "Ti", "Ti", "Ti", "Ti", "Ti", "Ti", "Ti", "Ti", "Ti", "N", "N", "N", "N", "N", "N", "N", "N", "N", "N", "N", "Ti", "Ti", "Ti", "Ti", "Ti", "Ti", "Ti", "Ti", "Ti", "Ti", "Ti", "N", "N", "N", "N", "N", "N", "N", "N", "N", "N", "N"], "positions_angstrom": [[1.05, 6.249, 13.554], [-0.338, 3.583, 14.148], [2.354, 8.859, 13.555], [0.951, 4.563, 13.394], [-0.508, 1.94, 13.475], [2.445, 7.169, 13.332], [-2.33, 8.129, 13.12], [-3.769, 5.442, 13.145], [-0.959, 10.738, 13.085], [-7.079, 9.012, 13.019], [-4.135, 14.24, 12.965], [-5.617, 11.615, 12.975], [-5.625, 9.908, 12.785], [-7.063, 7.286, 12.762], [-4.18, 12.524, 12.742], [-0.871, 5.641, 12.622], [-2.359, 2.896, 12.481], [0.517, 8.14, 12.549], [-4.169, 9.115, 12.288], [-5.604, 6.497, 12.258], [-2.738, 11.736, 12.204], [-4.167, 7.408, 11.946], [-1.312, 12.668, 11.89], [-2.751, 10.037, 11.894], [2.111, 5.647, 11.721], [0.611, 3.047, 11.793], [3.544, 8.311, 11.756], [-2.728, 6.622, 11.389], [0.147, 11.87, 11.378], [-1.296, 9.24, 11.357], [-1.287, 7.535, 11.108], [-2.72, 4.911, 11.155], [0.144, 10.161, 11.106], [-6.012, 8.436, 11.058], [-3.121, 13.681, 11.015], [-4.581, 11.04, 11.009], [0.173, 6.736, 10.642], [-1.259, 4.111, 10.706], [1.609, 9.359, 10.641], [0.169, 5.04, 10.408], [-1.281, 2.408, 10.401], [1.603, 7.66, 10.374], [-3.201, 8.584, 10.1], [-4.645, 5.974, 10.105], [-1.76, 11.217, 10.085], [1.611, 4.236, 9.915], [0.167, 1.612, 9.921], [3.054, 6.865, 9.908], [-6.464, 10.39, 9.646], [-7.905, 7.769, 9.646], [-5.017, 13.015, 9.629], [-1.712, 6.069, 9.365], [-3.156, 3.447, 9.365], [-0.267, 8.691, 9.365], [-5.028, 9.605, 9.106], [-6.472, 6.982, 9.106], [-3.584, 12.227, 9.106], [-5.03, 7.896, 8.849], [-2.141, 13.14, 8.849], [-3.585, 10.518, 8.849], [1.177, 6.187, 8.588], [-0.267, 3.565, 8.588], [2.621, 8.81, 8.588], [-3.581, 7.098, 8.339], [-0.692, 12.342, 8.339], [-2.137, 9.72, 8.339], [-2.162, 8.025, 8.02], [-3.607, 5.403, 8.02], [-0.718, 10.647, 8.02], [-6.932, 8.946, 7.814], [-4.043, 14.19, 7.814], [-5.487, 11.568, 7.814], [-0.69, 7.216, 7.564], [-2.135, 4.594, 7.564], [0.754, 9.838, 7.564], [-0.691, 5.507, 7.35], [-2.136, 2.885, 7.35], [0.753, 8.129, 7.35], [-3.943, 9.012, 6.724], [-5.388, 6.39, 6.724], [-2.499, 11.634, 6.724], [0.753, 4.712, 6.796], [-0.691, 2.09, 6.796], [2.198, 7.335, 6.796], [2.181, 5.635, 6.53], [0.737, 3.013, 6.53], [3.625, 8.257, 6.53], [-2.53, 6.521, 6.093], [-3.975, 3.899, 6.093], [-1.086, 9.143, 6.093], [-5.839, 10.054, 6.08], [-7.284, 7.432, 6.08], [-4.395, 12.676, 6.08], [-5.896, 8.376, 5.984], [-3.007, 13.62, 5.984], [-4.451, 10.998, 5.984], [0.362, 6.635, 5.5], [-1.082, 4.013, 5.5], [1.806, 9.257, 5.5], [-2.85, 17.4, 15.448], [-3.392, 14.616, 15.568], [-3.808, 11.784, 15.669], [0.069, 16.808, 15.731], [-5.604, 21.153, 15.606], [-5.877, 18.089, 15.334], [-6.385, 15.389, 15.493], [-2.408, 20.397, 15.59], [-0.452, 13.979, 15.699], [-8.887, 18.94, 15.738], [-5.033, 23.972, 15.666], [-1.634, 15.703, 15.666], [-2.108, 12.858, 15.666], [-2.58, 10.032, 15.677], [-6.784, 22.908, 15.712], [-4.231, 19.338, 15.663], [-4.567, 16.371, 15.805], [-5.062, 13.536, 15.765], [-1.211, 18.574, 15.735], [-7.179, 19.964, 15.734], [-7.642, 17.153, 15.751], [-3.837, 22.176, 15.742], [-1.241, 18.6, 17.782], [-1.688, 15.735, 17.796], [-2.117, 12.865, 17.79], [-2.544, 10.002, 17.782], [-3.752, 22.146, 17.755], [-4.21, 19.298, 17.722], [-4.644, 16.444, 17.763], [-5.101, 13.588, 17.795], [-6.741, 22.862, 17.78], [-7.163, 19.974, 17.775], [-7.606, 17.132, 17.795], [-2.925, 17.507, 17.745], [-3.373, 14.641, 17.738], [-3.828, 11.786, 17.74], [0.054, 16.796, 17.754], [-5.482, 21.086, 17.747], [-5.905, 18.21, 17.736], [-6.363, 15.354, 17.753], [-2.49, 20.37, 17.75], [-0.39, 13.929, 17.748], [-8.906, 18.932, 17.79], [-5.025, 23.946, 17.768], [-2.929, 17.501, 19.902], [-3.376, 14.64, 19.902], [-3.823, 11.78, 19.902], [0.062, 16.786, 19.902], [-5.472, 21.076, 19.902], [-5.919, 18.216, 19.902], [-6.367, 15.355, 19.902], [-2.481, 20.361, 19.902], [-0.385, 13.925, 19.902], [-8.91, 18.931, 19.902], [-5.024, 23.937, 19.902], [-1.657, 15.713, 19.902], [-2.104, 12.852, 19.902], [-2.552, 9.992, 19.902], [-6.743, 22.864, 19.902], [-4.2, 19.289, 19.902], [-4.648, 16.428, 19.902], [-5.095, 13.568, 19.902], [-1.21, 18.574, 19.902], [-7.191, 20.004, 19.902], [-7.638, 17.143, 19.902], [-3.753, 22.149, 19.902], [-1.21, 18.573, 22.015], [-1.657, 15.713, 22.015], [-2.104, 12.852, 22.015], [-2.552, 9.992, 22.015], [-3.753, 22.149, 22.015], [-4.2, 19.288, 22.015], [-4.648, 16.428, 22.015], [-5.095, 13.568, 22.015], [-6.743, 22.864, 22.015], [-7.191, 20.004, 22.015], [-7.638, 17.143, 22.015], [-2.929, 17.501, 22.015], [-3.376, 14.64, 22.015], [-3.823, 11.78, 22.015], [0.062, 16.786, 22.015], [-5.472, 21.076, 22.015], [-5.919, 18.216, 22.015], [-6.367, 15.355, 22.015], [-2.481, 20.361, 22.015], [-0.385, 13.925, 22.015], [-8.91, 18.931, 22.015], [-5.024, 23.937, 22.015]]}, "notes_on_the_results": {"warnings": ["The ceramic's top, from which the height is taken, is at its highest B, and 0.62 Å above the bare face's. Of the atoms in its outer 1 Å, 1 of 12 B has risen by 0.62 Å and 4 of 6 Al have sunk by 0.12 to 0.34 Å. The rest have kept their heights within 0.1 Å.", "By PET-MAD's energies of known phases, these two would react, by 0.51 eV an atom. This is their contact before any new phase has grown."]}, "run_times": ["search of a film's placings with PET-MAD (187 atoms): 206 s on 16 vCPUs (AMD EPYC).", "r²SCAN+rVV10 relaxation of a slab, 5 runs (88 to 187 atoms): 69 to 791 s each on 16 vCPUs (Intel Xeon)."]}